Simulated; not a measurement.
{"formula": "WMnRuGa", "space_group": "F-43m", "property": "magnetic ground state among collinear orders", "method": {"name": "r²SCAN", "program": "dft", "known_error": "On metals of V to Ni other than oxides and halides in our tests, it told rightly whether a magnet has a net moment or is an antiferromagnet in 82 of 96, made strong magnets' net moments 14% too large on average, and gave moments to 13 of 22 that have no magnetic order. Its competing phases and elements may have used any of our builds. Put on one zero, their energies agreed within 0.13 meV per atom in nine of ten, but about one magnetic run in fifty ended in another state."}, "notes": ["The values leave out spin–orbit coupling."], "structure": {"cell": {"a": 5.985}, "sites": [["W", "4a", 0, 0, 0], ["Mn", "4c", 0.25, 0.25, 0.25], ["Ru", "4d", 0.75, 0.75, 0.75], ["Ga", "4b", 0.5, 0.5, 0.5]], "relaxed_in": "r²SCAN", "starting_structure": "a calculated one from the Open Quantum Materials Database"}, "values": {"magnetic_order": "none", "kind_of_order_is_decided_in_this_method": true, "net_moment_μB_per_formula_unit": 0.0}, "ground_state": {"method": "r²SCAN", "program": "dft", "energy_above_hull_meV_per_atom": 166}, "notes_on_the_results": {"notes": ["This is the lowest state found from five collinear starts. With the two compared states relaxed and with the full k-points, the best magnetic state is antiferromagnetic, with moments of up to 3.1 μB, and lies 70 meV per Mn higher."]}}